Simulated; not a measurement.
{"formula": "MnSbF2", "space_group": "R-3m", "property": "optical response and colour of a metal", "method": {"name": "r²SCAN+U+rVV10 (U = 1.7 eV on Mn)", "program": "dft", "known_error": "In our tests on 21 metals, its reflectance near 633 nm missed the measured one by 4 percentage points in the median, but by 19 to 28 in copper, TiN and AuAl₂, and in an earlier test by 38 in VN."}, "notes": ["The spectrum is that of independent particles, without local fields or spin–orbit coupling. The free electrons' damping isn't calculated, but taken as 0.1 eV. The transitions between bands are smeared by 0.1 eV, and their lifetimes, which would smooth peaks and dips, are left out.", "A reflectance is a flat surface's at normal incidence, and the colour is that of its mirror reflection in daylight. They and ε are means over polarisations. The film is free-standing and has that mean ε, and the sunlight is AM1.5G. The sphere is far smaller than the wavelength, and a value for a range is a mean over photon energy. The dip is the lowest clear local minimum from 390 to 750 nm, and its place is only rough.", "These are the figures of the magnetic order that is given, and can change much with that order. The plasma energy and colour can be far off if the moments are false. Local fields would change ε most for light polarised perpendicular to its layers.", "The lowest plasmon is taken as the first energy at which ε₁ rises through zero with an ε₂ under 2, or under 5 if that zero is sharp. The strongest peak of energy loss can lie far higher.", "The remaining notes are on the crystal's structure and ground state.", "r²SCAN+U+rVV10 can choose the wrong magnetic order, or give one to a crystal that really has none."], "caution": "The crystal's structure or ground state is in some doubt; see the notes after the results.", "structure": {"cell": {"a": 3.224, "c": 26.489}, "sites": [["Mn", "3a", 0, 0, 0], ["Sb", "3b", 0, 0, 0.5], ["F", "6c", 0, 0, 0.3709]], "relaxed_in": "r²SCAN+U+rVV10 (U = 1.7 eV on Mn)", "starting_structure": "a calculated one from the Alexandria database"}, "values": {"unscreened_plasma_energy_of_free_electrons_eV": 6.56, "least_unscreened_plasma_energy_over_polarisations_eV": 0.12, "polarisation_of_plasmon_and_onset": "across c", "lowest_plasmon_eV": 6.15, "interband_onset_eV": 1.92, "reflectance_percent": {"450 nm": 58, "550 nm": 53, "633 nm": 36, "650 nm": 59}, "permittivity_at_633_nm": {"ε1": -0.57, "ε2": 2.3}, "dip_in_reflectance": {"wavelength_nm": 620, "reflectance_percent": 28}, "interband_ε2": {"0.5 eV": 0.02, "0.75 eV": 0.01, "1 eV": 0.0, "1.25 eV": 0.0, "1.5 eV": 0.0, "2 eV": 4.1, "3 eV": 1.5, "5 eV": 1.6}, "plasmonic_quality_−ε1/ε2_at_633_nm": 0.25, "colour_CIELAB": {"L*": 76, "a*": -10, "b*": -8, "C*": 13}, "sunlight_absorbed_by_an_opaque_piece_percent": 39, "daylight_through_a_10_nm_film_percent": 48, "width_of_hyperbolic_range_eV": 2.68, "absorption_of_a_small_sphere_in_water_um2_per_um3": {"400 to 700 nm": 15, "700 to 1350 nm": 0.49}, "mean_interband_ε2_from_800_to_2500_nm": 0.0}, "ground_state": {"method": "r²SCAN+U+rVV10", "program": "dft", "energy_above_hull_meV_per_atom": 315, "magnetic_order": "ferromagnetic", "kind_of_order_is_decided_in_this_method": false}, "notes_on_the_results": {"notes": ["The free electrons' plasma energy is 6.56 eV (8.0 across c and 0.1 along c). The plasmon is given for light polarised across c, where the crystal conducts best. With the transitions between bands, the lowest plasmon lies at 6.15 eV, where that polarisation's ε₁ rises through zero and ε₂, with the free electrons' part, is 0.70. By axis, the lowest plasmons are: 6.15 eV across c and none under 8 eV along c.", "Up to 8 eV, the mean ε₂ of the transitions between bands has local peaks of 11 at 2.2 eV, 1.7 at 4.9 eV and 1.9 at 6.5 eV. For light polarised across c, the ε₂ of the transitions between bands first reaches 1 at 1.92 eV. A clear window, in which it stays under 1 just above the plasmon, is looked for only where the plasmon lies under 5 eV.", "At 633 nm, by axis, ε is −2.7 + 3.4i across c and 3.6 + 0.01i along c. Depending on the polarisation, it reflects 49% across c and 10% along c, a contrast of 39 points.", "Between 0.5 and 5 eV, a small sphere of it in water absorbs with its most prominent peak at 3.95 eV, where its cross-section for each volume is 286 μm² per μm³ and ε is −3.4 + 0.97i for the polarisation that absorbs most. The sphere's plasmon needs ε₁ near −3.5 and a small ε₂.", "From 2.21 eV to 4.89 eV the crystal is hyperbolic: ε₁ is negative for one polarisation and positive for another, and in both larger in size than ε₂. The loss matters least at 3.72 eV, where ε is −4.1 + 1.2i across c and 4.6 + 0.44i along c. Its lower end is set by the negative ε₁, and just beyond it ε is −14 + 14i across c. Its upper end is set by the positive ε₁, and just beyond it ε is 4.0 + 4.1i along c. The next widest such range is from 0.30 to 1.95 eV.", "The remaining notes are on the crystal's structure and ground state.", "The magnetic order is undecided, since the lowest states are too close to rank with confidence.", "The crystal comes out as a metal with its U, which suits insulators: a U favours moments, and an order of charges or orbitals that would open a gap can be missed."]}, "run_times": {"this_property": ["r²SCAN+U+rVV10 single point with independent-particle optics (4 atoms, 6,272 k-points, 54 bands, k·p interpolation between the k-points, spin-polarised): 85 s on 16 vCPUs (AMD EPYC)."]}}